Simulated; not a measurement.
{"formula": "PbTiF5", "space_group": "C2/c", "property": "Bader charges", "method": {"name": "r²SCAN+U (U = 1.4 eV on Ti), with Bader's analysis of the density", "program": "our DFT code", "known_error": "In our tests on over 100 crystals, our DFT code's and VASP's mean charges of an element differed by 0.01 e in the median, and by about 0.3 e at most, in perchlorates, where our DFT code's match a calculation with all the electrons."}, "notes": ["A Bader charge is not an oxidation state: in a salt it's usually smaller, and in an alloy it also counts how the atoms share the space.", "Our own script averages the atoms' charges, and gives any maximum of the density on a bond between two like atoms of a non-metal or metalloid to those atoms.", "The values leave out spin–orbit coupling.", "The remaining notes are on the crystal's structure and ground state.", "In our tests on five chlorides and bromides, the gap in r²SCAN with a U was up to 1.5 eV too narrow. We have tested no fluoride, whose gap may be several eV too narrow.", "With spin–orbit coupling a gap in r²SCAN+U is usually too narrow, so it needn't be nearer the real one than the gap without.", "r²SCAN+U can choose the wrong magnetic order, or give one to a crystal that really has none.", "A U can give moments to a compound with one d electron that really has none, as it does the metal SrVO₃, and VO₂, whose ions really pair."], "caution": "The crystal's structure or ground state is in some doubt; see the notes after the results.", "structure": {"cell": {"a": 9.381, "b": 6.939, "c": 7.96, "beta": 113.61}, "sites": [["Pb", "4e", 0, 0.4625, 0.25], ["Ti", "4a", 0, 0, 0], ["F", "4e", 0, 0.0682, 0.25], ["F", "8f", -0.0105, 0.2881, 0.9558], ["F", "8f", 0.2204, -0.0129, 0.6022]], "relaxed_in": "r²SCAN+U (U = 1.4 eV on Ti)", "starting_structure": "a calculated one from the Alexandria database"}, "values": {"mean_charges_e": {"Pb": 1.66, "Ti": 2.22, "F": -0.78}, "mean_basin_volumes_Å3": {"Pb": 22.0, "Ti": 8.2, "F": 16.7}}, "ground_state": {"method": "r²SCAN+U", "program": "our DFT code", "energy_above_hull_meV_per_atom": 9, "magnetic_order": "antiferromagnetic"}, "notes_on_the_results": {"notes": ["The basins leave out 4% of the cell, where the density is under 0.001 electrons per bohr³.", "The remaining notes are on the crystal's structure and ground state.", "In rougher runs, whose k-points may differ, another magnetic order lies only 2.1 meV per Ti above the one that is given, and has a gap in r²SCAN+U that is about 0.4 eV narrower."]}, "run_times": {"this_property": ["Our DFT code, r²SCAN+U single point with Bader charges (14 atoms, 192 k-points, spin-polarised): 59 s on 16 vCPUs (Intel Xeon)."]}}